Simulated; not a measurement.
{"reaction": "MgCp(CF3) → MgCp + CF3", "what": "Loss of CF3 from (cyclopentadienyl)(trifluoromethyl)magnesium as a radical, in the gas", "ligands": {"Cp": "cyclopentadienyl", "CF3": "trifluoromethyl"}, "about": "Each species is calculated as one uncharged molecule in vacuum, in its lowest form found, whatever its form in a real solid, liquid or vapour. Molecules are chosen to fill series, and some have never been made.", "series": ["Loss of X from MgCpX as a radical, in the gas", "Loss of CF3 from Mg(CF3)Z as a radical, in the gas"], "method": {"program": "The DFT code, in Gaussian basis sets, with all electrons and scalar relativity (X2C).", "structures": "Shapes, conformers and spins were searched with the learned potential OrbMol-v2. The lowest few of each spin were then relaxed in PBE0-D3(BJ), which also gave the harmonic vibrations. That used x2c-TZVPPall on C and H, and the energies' basis on other atoms.", "energies": "Single points on those structures, each with a search for lower electronic states, in x2c-TZVPPall (quadruple zeta from K on) with added diffuse functions, and with no counterpoise correction. Open shells are unrestricted, and so is a singlet where that lowers it. Each species has the spin that is lowest in ωB97M-V, which is the main method. ωB97M(2) is a double hybrid.", "CCSD(T)": "On restricted Hartree–Fock orbitals, in x2c-TZVPPall, plus MP2's change on going to x2c-QZVPPall with added diffuse functions. Hf to Hg instead have cc-pwCVTZ-PP and cc-pwCVQZ-PP, with core potentials. The valence is correlated, with any shells just under it, and the rest is frozen. It isn't extrapolated to a complete basis.", "thermal_terms": "An ideal gas at 1 bar, of rigid rotors with PBE0-D3(BJ)'s unscaled harmonic vibrations. The entropy of modes under about 100 cm⁻¹ is damped by Grimme's formula. Only one conformer counts, so entropies and free energies of floppy molecules are rough. All the methods share these terms, and the spin–orbit shift.", "charges_and_bond_orders": "Intrinsic charges and spin populations come from the DFT code's own form of intrinsic atomic orbitals, and bond orders are Wiberg–Mayer indices in similar orbitals.", "spin_orbit_coupling": "Only degenerate radicals' first-order lowering is counted, from their PBE0 orbitals, or for a free atom from the DFT code's built-in PBE atom."}, "check_against_measurements": "This reaction counts as unchecked, as the check had too few cases like it. On 36 measured main-group bond enthalpies (nearly all to H, halogens or alkyls, and none of them to Ga or In), ωB97M-V is off by a mean of 10 kJ/mol (3.1%), and passes the marks that were set beforehand.", "check_of_the_search": "Of 139 random reactions that were searched again, with 2.5 times the effort and other random starts, 0 of 263 species and 2 of 32 saddles came out over 4 kJ/mol lower. The largest fall in a barrier was 41 kJ/mol (13%). The reaction enthalpies moved by a mean of 0.1 kJ/mol (0.04%). That leaves out 1 whose repeat hadn't ended.", "products_less_reactants": {"enthalpy_at_298_K_kJ_per_mol": {"ωB97M-V": 304.7, "PBE0-D3(BJ)": 266.9, "r²SCAN-D4": 260.5, "ωB97M(2)": 282.7, "CCSD(T)": 289.4}, "agreement": "The 5 values agree on its sign. They span 44 kJ/mol, or 14% of ωB97M-V's.", "its_parts_kJ_per_mol": {"ωB97M-V electronic energy": 308.2, "spin–orbit shift": 0.0, "PBE0-D3(BJ) zero-point energy": -2.2, "heating to 298 K": -1.3}, "PBE0-D3(BJ)_entropy_at_298_K_J_per_mol_K": 157, "ωB97M-V_Gibbs_energy_at_1_bar_kJ_per_mol": {"298 K": 258, "500 K": 224, "700 K": 191}, "D3(BJ)_dispersion's_part_of_PBE0's_value_kJ_per_mol": 5.2}, "the_broken_bond_in_PBE0-D3(BJ)": {"ligand": "CF3", "distances_Å": {"Mg–C": 2.139}, "bond_order": 0.48, "relaxed_force_constant_N_per_m": 150, "ligand's_intrinsic_charge_e": -0.69, "ligand's_Bader_charge_e": -0.82, "electronic_energy_to_part_the_unrelaxed_fragments_kJ_per_mol": 314, "their_relaxation_afterwards_kJ_per_mol": {"the rest": -2, "the ligand": -41}}, "ceilings_on_the_rate": {"method": "A rough ceiling, as no path was searched: the equilibrium constant, times the rate at which the two products would rejoin if every collision of hard spheres 5 Å across did so, and at most kT/h. A barrier to rejoining, a change of spin or the need to line up makes the real rate lower, perhaps by powers of ten. It's the forward rate alone, in the high-pressure limit, so a small molecule at a reactor's pressure can be far slower, and a surface far faster. The rates aren't checked against measurements, and an error of 10 kJ/mol changes one 8-fold at 300 °C. The methods share their entropies, whose error can be tenfold too, and isn't in the spread.", "200 °C": {"log10_of_the_rate_per_s": {"ωB97M-V": -15.4, "PBE0-D3(BJ)": -11.3, "r²SCAN-D4": -10.6, "ωB97M(2)": -13.0, "CCSD(T)": -13.8}, "spread_across_methods_in_powers_of_ten": 4.9, "in_ωB97M-V": {"set_by": "the products' parting", "ΔH_kJ_per_mol": 302, "log10_of_the_prefactor_of_exp(−ΔH/RT)_per_s": 17.9}}, "300 °C": {"log10_of_the_rate_per_s": {"ωB97M-V": -9.6, "PBE0-D3(BJ)": -6.1, "r²SCAN-D4": -5.5, "ωB97M(2)": -7.5, "CCSD(T)": -8.2}, "spread_across_methods_in_powers_of_ten": 4.0, "in_ωB97M-V": {"set_by": "the products' parting", "ΔH_kJ_per_mol": 300, "log10_of_the_prefactor_of_exp(−ΔH/RT)_per_s": 17.8}}, "400 °C": {"log10_of_the_rate_per_s": {"ωB97M-V": -5.4, "PBE0-D3(BJ)": -2.5, "r²SCAN-D4": -2.0, "ωB97M(2)": -3.7, "CCSD(T)": -4.2}, "spread_across_methods_in_powers_of_ten": 3.4, "in_ωB97M-V": {"set_by": "the products' parting", "ΔH_kJ_per_mol": 298, "log10_of_the_prefactor_of_exp(−ΔH/RT)_per_s": 17.7}}}, "species": [{"species": "MgCp(CF3)", "name": "(cyclopentadienyl)(trifluoromethyl)magnesium", "formula": "C6H5F3Mg", "spin": "singlet", "starts_relaxed": {"by the learned potential": 24, "by DFT, until clearly higher": 1}, "in_PBE0-D3(BJ)": {"bonds_to_the_centre": [{"ligand": "Cp", "count": 1, "binds": "by 5 of its 5 possible donor atoms", "distances_Å": {"Mg–C": [2.295, 2.295, 2.295, 2.295, 2.295]}, "sum_of_those_bonds'_orders": 0.29, "ligand's_intrinsic_charge_e": -0.9}, {"ligand": "CF3", "count": 1, "distances_Å": {"Mg–C": 2.139}, "bond_order": 0.48, "relaxed_force_constant_N_per_m": 150, "ligand's_intrinsic_charge_e": -0.69}], "angles_degrees": {"C–Mg–Cp": [180]}, "centre's_charge_e": {"intrinsic": 1.59, "Bader": 1.65}, "dipole_moment_D": 3.93, "highest_filled_level_eV": -7.44, "orbital_gap_eV": 6.73, "zero_point_energy_kJ_per_mol": 253.9, "entropy_at_298_K_J_per_mol_K": 403, "strongest_harmonic_infrared_bands_[cm⁻¹,km/mol]": [[498, 92], [810, 266], [1021, 394], [1033, 66], [1155, 193]], "atoms_Å": "Mg 0.000 0.000 0.000; C 0.378 2.259 -0.143; C -0.840 2.064 0.551; C -1.754 1.443 -0.334; C -1.100 1.254 -1.576; C 0.217 1.759 -1.458; H 1.265 2.732 0.252; H -1.045 2.360 1.569; H -2.778 1.182 -0.110; H -1.538 0.825 -2.465; H 0.961 1.782 -2.241; F 1.701 -2.430 -0.078; C 0.666 -1.925 0.653; F 1.107 -1.947 1.944; F -0.302 -2.887 0.597"}}, {"species": "MgCp", "name": "(cyclopentadienyl)magnesium", "formula": "C5H5Mg", "spin": "doublet", "⟨S²⟩_in_ωB97M-V": 0.75, "starts_relaxed": {"by the learned potential": 24, "by DFT, until clearly higher": 1}, "in_PBE0-D3(BJ)": {"bonds_to_the_centre": [{"ligand": "Cp", "count": 1, "binds": "by 5 of its 5 possible donor atoms", "distances_Å": {"Mg–C": [2.349, 2.349, 2.351, 2.352, 2.353]}, "sum_of_those_bonds'_orders": 0.27, "ligand's_intrinsic_charge_e": -0.94}], "centre's_charge_e": {"intrinsic": 0.94, "Bader": 0.89}, "centre's_intrinsic_spin_population": 0.94, "dipole_moment_D": 0.46, "highest_filled_level_eV": -4.89, "orbital_gap_eV": 2.96, "zero_point_energy_kJ_per_mol": 219.4, "entropy_at_298_K_J_per_mol_K": 295, "strongest_harmonic_infrared_bands_[cm⁻¹,km/mol]": [[383, 48], [802, 247], [1033, 30], [1156, 8], [1470, 5]], "atoms_Å": "Mg 0.000 0.000 0.000; C -0.815 2.184 -0.316; C 0.221 2.251 0.643; C 1.426 1.867 0.013; C 1.135 1.562 -1.337; C -0.250 1.758 -1.540; H -1.852 2.436 -0.150; H 0.114 2.563 1.672; H 2.402 1.834 0.474; H 1.850 1.255 -2.087; H -0.779 1.628 -2.472"}}, {"species": "CF3", "name": "trifluoromethyl radical", "formula": "CF3", "smiles": "F[C](F)F", "spin": "doublet", "⟨S²⟩_in_ωB97M-V": 0.752}], "run_times": ["search over shapes, conformers and spins, with the learned potential OrbMol-v2, 3 runs (4 to 15 atoms): 13 to 43 s each on 4 vCPUs (AMD EPYC).", "PBE0-D3(BJ) relaxations and vibrations, in the DFT code (15 atoms): 114 s on 8 vCPUs (AMD EPYC).", "single points in four functionals, with PBE0's charges and bond orders, in the DFT code (15 atoms): 91 s on 8 vCPUs (AMD EPYC).", "PBE0-D3(BJ) relaxations and vibrations, in the DFT code, 2 runs (4 to 11 atoms): 25 to 46 s each on 4 vCPUs (AMD EPYC).", "single points in four functionals, with PBE0's charges and bond orders, in the DFT code, 2 runs (4 to 11 atoms): 10 to 67 s each on 4 vCPUs (AMD EPYC).", "CCSD(T) in a triple-zeta basis, and MP2 in a quadruple-zeta one, in the DFT code, 2 runs (11 to 15 atoms): 84 to 393 s each on 16 vCPUs (AMD EPYC).", "CCSD(T) in a triple-zeta basis, and MP2 in a quadruple-zeta one, in the DFT code (4 atoms): 17 s on 4 vCPUs (AMD EPYC).", "PBE0-D3(BJ) single points of the two unrelaxed fragments, in the DFT code (11 atoms): 8 s on 4 vCPUs (AMD EPYC)."]}